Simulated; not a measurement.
{"series": "Short-range repulsion between As and another atom", "what_changes": "the other atom's element", "about": "These values are gathered from the members' own records, and the series may have further members that aren't given here. A pair of members is compared in the methods that have both. The methods disagree on it if two put it in opposite orders, each by more than any stated margin, and it's otherwise too close to tell if one is within that margin. Signs are counted likewise. A percentage is null where the mean size is within the margin. Agreement between methods doesn't show that they're right.", "quantities": [{"quantity": "the closest approach at 10 eV, in Å", "methods_and_checks": [{"for": ["H", "He", "Li", "Be", "B", "C", "N", "O", "F", "Ne", "Na", "Mg", "Al", "Si", "P", "S", "Cl", "Ar", "K", "Ca", "Sc", "Ti", "V", "Cr", "Mn", "Fe", "Co", "Ni", "Cu", "Zn", "Ga", "Ge", "As", "Se", "Br", "Kr", "Rb", "Sr", "Y", "Zr", "Nb", "Mo", "Ru", "Rh", "Pd", "Ag", "Cd", "In", "Sn", "Sb", "Te", "I", "Xe", "Cs", "Ba", "La", "Lu", "Hf", "Ta", "W", "Re", "Os", "Ir", "Pt", "Au", "Hg", "Tl", "Pb", "Bi"], "about": "All-electron calculations in PySCF, spin-unrestricted, with scalar relativity (spin-free X2C), Gaussian nuclei, density fitting and no spin–orbit coupling. The basis is Dyall's uncontracted all-electron triple-zeta one, to which we added even-tempered diffuse functions, and d and f functions in its gaps. It has no counterpoise correction. Of the functionals, r²SCAN is the main one, and only ωB97M-V has a term for dispersion. At each distance r²SCAN searched the spins and the numbers of filled σ, π, δ and φ orbitals, in the like double-zeta basis, with real orbitals and the symmetry C2v. It moved one electron at a time, tried the neighbouring distances' configurations and orbitals, and tried opposite spins on the two atoms. The other methods ranked up to twelve of its configurations within 2 eV of its lowest, in that basis. Its own lowest few and each of theirs were then run in the triple-zeta basis, where each method gives its lowest. They all start from r²SCAN's orbitals, so they can miss a state that it puts higher or lacks, as where Hartree–Fock would part the two spins further, or slide into another of the same symmetry. No solution's stability was tested, so one may be a saddle point, and too high. For each free atom, up to eight within 2 eV were run in every method. A d-block atom was also run from every high-spin filling of its s and d orbitals, and of their hybrids. Under about 100 eV, Hartree–Fock then made a like search of its own for the pair, and gives the lower of its two results. MP2 and CCSD(T) weren't run on that search's states. The turning point of a head-on collision with that energy in the centre-of-mass frame, by interpolating each method's energies. MP2 and CCSD(T) freeze the inner shells of heavy pairs. Hartree–Fock has no correlation, so it's also tallied apart. Pairs of noble gases missed our check against 26 curves of 14 pairs, which were fitted to the scattering of fast beams between 1954 and 1974, and mostly come from one review (Leonas, Sov. Phys. Usp. 15, 266 (1973)). At the middles of those curves, from 0.4 to 78 eV, r²SCAN's closest approach is off by a mean 5.4% (the mark was 5%, the signed mean is +3.7% and the worst 13%), CCSD(T)'s by 5.4% and the ZBL formula's by 9.7%. In its changes between pairs, of a mean 0.61 Å, r²SCAN is off by 21% (the mark was a third), with the right sign in 219 of the 222 over 0.1 Å. Other pairs are unchecked."}, {"for": ["Tc"], "about": "All-electron calculations in PySCF, spin-unrestricted, with scalar relativity (spin-free X2C), Gaussian nuclei, density fitting and no spin–orbit coupling. The basis is Dyall's uncontracted all-electron triple-zeta one, to which we added even-tempered diffuse functions, and d and f functions in its gaps. It has no counterpoise correction. Of the functionals, r²SCAN is the main one, and only ωB97M-V has a term for dispersion. At each distance r²SCAN searched the spins and the numbers of filled σ, π, δ and φ orbitals, in the like double-zeta basis, with real orbitals and the symmetry C2v. It moved one electron at a time, tried the neighbouring distances' configurations and orbitals, and tried opposite spins on the two atoms. The other methods ranked up to twelve of its configurations within 2 eV of its lowest, in that basis. Its own lowest few and each of theirs were then run in the triple-zeta basis, where each method gives its lowest. They all start from r²SCAN's orbitals, so they can miss a state that it puts higher or lacks, as where Hartree–Fock would part the two spins further, or slide into another of the same symmetry. No solution's stability was tested, so one may be a saddle point, and too high. For each free atom, up to eight within 2 eV were run in every method. A d-block atom was also run from every high-spin filling of its s and d orbitals, and of their hybrids. Under about 100 eV, Hartree–Fock then made a like search of its own for the pair, and gives the lower of its two results. MP2 and CCSD(T) weren't run on that search's states. Since r²SCAN doesn't keep Tc's d⁵s², every method, with MP2 and CCSD(T), was also run under about 15 eV from the free atoms' Hartree–Fock orbitals, with Tc in that state and any spins opposed, and gives its lowest result. The turning point of a head-on collision with that energy in the centre-of-mass frame, by interpolating each method's energies. MP2 and CCSD(T) freeze the inner shells of heavy pairs. Hartree–Fock has no correlation, so it's also tallied apart. Pairs of noble gases missed our check against 26 curves of 14 pairs, which were fitted to the scattering of fast beams between 1954 and 1974, and mostly come from one review (Leonas, Sov. Phys. Usp. 15, 266 (1973)). At the middles of those curves, from 0.4 to 78 eV, r²SCAN's closest approach is off by a mean 5.4% (the mark was 5%, the signed mean is +3.7% and the worst 13%), CCSD(T)'s by 5.4% and the ZBL formula's by 9.7%. In its changes between pairs, of a mean 0.61 Å, r²SCAN is off by 21% (the mark was a third), with the right sign in 219 of the 222 over 0.1 Å. Other pairs are unchecked."}], "members": [{"member": "H", "r²SCAN": 0.862, "LDA": 0.856, "PBE0": 0.865, "ωB97M-V": 0.864, "Hartree–Fock": 0.883, "MP2": 0.866, "CCSD(T)": 0.865}, {"member": "He", "r²SCAN": 1.069, "LDA": 1.048, "PBE0": 1.069, "ωB97M-V": 1.068, "Hartree–Fock": 1.094, "MP2": 1.075, "CCSD(T)": 1.072}, {"member": "Li", "r²SCAN": 1.209, "LDA": 1.173, "PBE0": 1.208, "ωB97M-V": 1.199, "Hartree–Fock": 1.269, "MP2": 1.213, "CCSD(T)": 1.207}, {"member": "Be", "r²SCAN": 1.251, "LDA": 1.226, "PBE0": 1.254, "ωB97M-V": 1.257, "Hartree–Fock": 1.301, "MP2": 1.26, "CCSD(T)": 1.267}, {"member": "B", "r²SCAN": 1.191, "LDA": 1.168, "PBE0": 1.194, "ωB97M-V": 1.195, "Hartree–Fock": 1.246, "MP2": 1.193, "CCSD(T)": 1.197}, {"member": "C", "r²SCAN": 1.159, "LDA": 1.139, "PBE0": 1.16, "ωB97M-V": 1.162, "Hartree–Fock": 1.2, "MP2": 1.16, "CCSD(T)": 1.165}, {"member": "N", "r²SCAN": 1.149, "LDA": 1.128, "PBE0": 1.149, "ωB97M-V": 1.147, "Hartree–Fock": 1.197, "MP2": 1.146, "CCSD(T)": 1.152}, {"member": "O", "r²SCAN": 1.149, "LDA": 1.13, "PBE0": 1.15, "ωB97M-V": 1.15, "Hartree–Fock": 1.184, "MP2": 1.148, "CCSD(T)": 1.152}, {"member": "F", "r²SCAN": 1.18, "LDA": 1.163, "PBE0": 1.181, "ωB97M-V": 1.182, "Hartree–Fock": 1.201, "MP2": 1.18, "CCSD(T)": 1.183}, {"member": "Ne", "r²SCAN": 1.378, "LDA": 1.354, "PBE0": 1.38, "ωB97M-V": 1.378, "Hartree–Fock": 1.405, "MP2": 1.389, "CCSD(T)": 1.385}, {"member": "Na", "r²SCAN": 1.472, "LDA": 1.44, "PBE0": 1.475, "ωB97M-V": 1.467, "Hartree–Fock": 1.534, "MP2": 1.48, "CCSD(T)": 1.474}, {"member": "Mg", "r²SCAN": 1.515, "LDA": 1.491, "PBE0": 1.522, "ωB97M-V": 1.526, "Hartree–Fock": 1.577, "MP2": 1.527, "CCSD(T)": 1.53}, {"member": "Al", "r²SCAN": 1.452, "LDA": 1.425, "PBE0": 1.457, "ωB97M-V": 1.457, "Hartree–Fock": 1.514, "MP2": 1.452, "CCSD(T)": 1.459}, {"member": "Si", "r²SCAN": 1.423, "LDA": 1.401, "PBE0": 1.426, "ωB97M-V": 1.426, "Hartree–Fock": 1.474, "MP2": 1.426, "CCSD(T)": 1.431}, {"member": "P", "r²SCAN": 1.406, "LDA": 1.382, "PBE0": 1.406, "ωB97M-V": 1.402, "Hartree–Fock": 1.452, "MP2": 1.406, "CCSD(T)": 1.41}, {"member": "S", "r²SCAN": 1.416, "LDA": 1.395, "PBE0": 1.417, "ωB97M-V": 1.417, "Hartree–Fock": 1.459, "MP2": 1.419, "CCSD(T)": 1.423}, {"member": "Cl", "r²SCAN": 1.452, "LDA": 1.432, "PBE0": 1.453, "ωB97M-V": 1.456, "Hartree–Fock": 1.489, "MP2": 1.456, "CCSD(T)": 1.46}, {"member": "Ar", "r²SCAN": 1.605, "LDA": 1.573, "PBE0": 1.606, "ωB97M-V": 1.609, "Hartree–Fock": 1.661, "MP2": 1.616, "CCSD(T)": 1.618}, {"member": "K", "r²SCAN": 1.598, "LDA": 1.563, "PBE0": 1.603, "ωB97M-V": 1.603, "Hartree–Fock": 1.692, "MP2": 1.614, "CCSD(T)": 1.618}, {"member": "Ca", "r²SCAN": 1.581, "LDA": 1.552, "PBE0": 1.594, "ωB97M-V": 1.604, "Hartree–Fock": 1.687, "MP2": 1.614, "CCSD(T)": 1.621}, {"member": "Sc", "r²SCAN": 1.529, "LDA": 1.497, "PBE0": 1.536, "ωB97M-V": 1.546, "Hartree–Fock": 1.617, "MP2": 1.545, "CCSD(T)": 1.553}, {"member": "Ti", "r²SCAN": 1.504, "LDA": 1.471, "PBE0": 1.51, "ωB97M-V": 1.521, "Hartree–Fock": 1.603, "MP2": 1.513, "CCSD(T)": 1.523}, {"member": "V", "r²SCAN": 1.49, "LDA": 1.457, "PBE0": 1.498, "ωB97M-V": 1.502, "Hartree–Fock": 1.594, "MP2": 1.486, "CCSD(T)": 1.501}, {"member": "Cr", "r²SCAN": 1.494, "LDA": 1.455, "PBE0": 1.503, "ωB97M-V": 1.503, "Hartree–Fock": 1.598, "MP2": 1.491, "CCSD(T)": 1.497}, {"member": "Mn", "r²SCAN": 1.486, "LDA": 1.441, "PBE0": 1.498, "ωB97M-V": 1.502, "Hartree–Fock": 1.613, "MP2": 1.521, "CCSD(T)": 1.517}, {"member": "Fe", "r²SCAN": 1.448, "LDA": 1.408, "PBE0": 1.463, "ωB97M-V": 1.466, "Hartree–Fock": 1.57, "MP2": 1.478, "CCSD(T)": 1.474}, {"member": "Co", "r²SCAN": 1.429, "LDA": 1.386, "PBE0": 1.446, "ωB97M-V": 1.45, "Hartree–Fock": 1.561, "MP2": 1.384, "CCSD(T)": 1.438}, {"member": "Ni", "r²SCAN": 1.419, "LDA": 1.386, "PBE0": 1.43, "ωB97M-V": 1.433, "Hartree–Fock": 1.538, "MP2": 1.391, "CCSD(T)": 1.426}, {"member": "Cu", "r²SCAN": 1.435, "LDA": 1.417, "PBE0": 1.447, "ωB97M-V": 1.449, "Hartree–Fock": 1.503, "MP2": 1.439, "CCSD(T)": 1.446}, {"member": "Zn", "r²SCAN": 1.501, "LDA": 1.479, "PBE0": 1.511, "ωB97M-V": 1.514, "Hartree–Fock": 1.564, "MP2": 1.505, "CCSD(T)": 1.513}, {"member": "Ga", "r²SCAN": 1.48, "LDA": 1.454, "PBE0": 1.487, "ωB97M-V": 1.49, "Hartree–Fock": 1.549, "MP2": 1.477, "CCSD(T)": 1.486}, {"member": "Ge", "r²SCAN": 1.475, "LDA": 1.452, "PBE0": 1.481, "ωB97M-V": 1.482, "Hartree–Fock": 1.532, "MP2": 1.476, "CCSD(T)": 1.482}, {"member": "As", "r²SCAN": 1.479, "LDA": 1.453, "PBE0": 1.481, "ωB97M-V": 1.479, "Hartree–Fock": 1.531, "MP2": 1.478, "CCSD(T)": 1.483}, {"member": "Se", "r²SCAN": 1.509, "LDA": 1.484, "PBE0": 1.51, "ωB97M-V": 1.511, "Hartree–Fock": 1.555, "MP2": 1.508, "CCSD(T)": 1.514}, {"member": "Br", "r²SCAN": 1.557, "LDA": 1.536, "PBE0": 1.559, "ωB97M-V": 1.563, "Hartree–Fock": 1.598, "MP2": 1.558, "CCSD(T)": 1.564}, {"member": "Kr", "r²SCAN": 1.707, "LDA": 1.674, "PBE0": 1.707, "ωB97M-V": 1.71, "Hartree–Fock": 1.765, "MP2": 1.714, "CCSD(T)": 1.718}, {"member": "Rb", "r²SCAN": 1.696, "LDA": 1.663, "PBE0": 1.697, "ωB97M-V": 1.699, "Hartree–Fock": 1.781, "MP2": 1.706, "CCSD(T)": 1.712}, {"member": "Sr", "r²SCAN": 1.689, "LDA": 1.664, "PBE0": 1.698, "ωB97M-V": 1.709, "Hartree–Fock": 1.777, "MP2": 1.715, "CCSD(T)": 1.721}, {"member": "Y", "r²SCAN": 1.641, "LDA": 1.612, "PBE0": 1.643, "ωB97M-V": 1.653, "Hartree–Fock": 1.708, "MP2": 1.648, "CCSD(T)": 1.658}, {"member": "Zr", "r²SCAN": 1.611, "LDA": 1.577, "PBE0": 1.61, "ωB97M-V": 1.613, "Hartree–Fock": 1.679, "MP2": 1.609, "CCSD(T)": 1.619}, {"member": "Nb", "r²SCAN": 1.593, "LDA": 1.559, "PBE0": 1.592, "ωB97M-V": 1.592, "Hartree–Fock": 1.667, "MP2": 1.582, "CCSD(T)": 1.591}, {"member": "Mo", "r²SCAN": 1.583, "LDA": 1.547, "PBE0": 1.583, "ωB97M-V": 1.583, "Hartree–Fock": 1.674, "MP2": 1.572, "CCSD(T)": 1.583}, {"member": "Tc", "r²SCAN": 1.554, "LDA": 1.52, "PBE0": 1.556, "ωB97M-V": 1.56, "Hartree–Fock": 1.654, "MP2": 1.545, "CCSD(T)": 1.564}, {"member": "Ru", "r²SCAN": 1.533, "LDA": 1.495, "PBE0": 1.536, "ωB97M-V": 1.533, "Hartree–Fock": 1.626, "MP2": 1.51, "CCSD(T)": 1.533}, {"member": "Rh", "r²SCAN": 1.52, "LDA": 1.485, "PBE0": 1.525, "ωB97M-V": 1.525, "Hartree–Fock": 1.611, "MP2": 1.496, "CCSD(T)": 1.518}, {"member": "Pd", "r²SCAN": 1.542, "LDA": 1.52, "PBE0": 1.552, "ωB97M-V": 1.56, "Hartree–Fock": 1.591, "MP2": 1.54, "CCSD(T)": 1.549}, {"member": "Ag", "r²SCAN": 1.586, "LDA": 1.561, "PBE0": 1.594, "ωB97M-V": 1.597, "Hartree–Fock": 1.647, "MP2": 1.581, "CCSD(T)": 1.592}, {"member": "Cd", "r²SCAN": 1.646, "LDA": 1.62, "PBE0": 1.653, "ωB97M-V": 1.656, "Hartree–Fock": 1.71, "MP2": 1.648, "CCSD(T)": 1.656}, {"member": "In", "r²SCAN": 1.624, "LDA": 1.594, "PBE0": 1.629, "ωB97M-V": 1.632, "Hartree–Fock": 1.697, "MP2": 1.617, "CCSD(T)": 1.628}, {"member": "Sn", "r²SCAN": 1.62, "LDA": 1.592, "PBE0": 1.623, "ωB97M-V": 1.625, "Hartree–Fock": 1.679, "MP2": 1.617, "CCSD(T)": 1.625}, {"member": "Sb", "r²SCAN": 1.627, "LDA": 1.596, "PBE0": 1.627, "ωB97M-V": 1.626, "Hartree–Fock": 1.683, "MP2": 1.624, "CCSD(T)": 1.63}, {"member": "Te", "r²SCAN": 1.656, "LDA": 1.628, "PBE0": 1.656, "ωB97M-V": 1.658, "Hartree–Fock": 1.708, "MP2": 1.653, "CCSD(T)": 1.66}, {"member": "I", "r²SCAN": 1.7, "LDA": 1.675, "PBE0": 1.701, "ωB97M-V": 1.705, "Hartree–Fock": 1.747, "MP2": 1.7, "CCSD(T)": 1.708}, {"member": "Xe", "r²SCAN": 1.825, "LDA": 1.791, "PBE0": 1.824, "ωB97M-V": 1.829, "Hartree–Fock": 1.889, "MP2": 1.831, "CCSD(T)": 1.837}, {"member": "Cs", "r²SCAN": 1.784, "LDA": 1.753, "PBE0": 1.786, "ωB97M-V": 1.789, "Hartree–Fock": 1.868, "MP2": 1.793, "CCSD(T)": 1.8}, {"member": "Ba", "r²SCAN": 1.758, "LDA": 1.736, "PBE0": 1.766, "ωB97M-V": 1.775, "Hartree–Fock": 1.844, "MP2": 1.782, "CCSD(T)": 1.789}, {"member": "La", "r²SCAN": 1.71, "LDA": 1.675, "PBE0": 1.709, "ωB97M-V": 1.707, "Hartree–Fock": 1.787, "MP2": 1.716, "CCSD(T)": 1.725}, {"member": "Lu", "r²SCAN": 1.631, "LDA": 1.603, "PBE0": 1.639, "ωB97M-V": 1.643, "Hartree–Fock": 1.707, "MP2": 1.627, "CCSD(T)": 1.643}, {"member": "Hf", "r²SCAN": 1.616, "LDA": 1.585, "PBE0": 1.62, "ωB97M-V": 1.624, "Hartree–Fock": 1.687, "MP2": 1.608, "CCSD(T)": 1.622}, {"member": "Ta", "r²SCAN": 1.6, "LDA": 1.572, "PBE0": 1.604, "ωB97M-V": 1.61, "Hartree–Fock": 1.673, "MP2": 1.592, "CCSD(T)": 1.607}, {"member": "W", "r²SCAN": 1.594, "LDA": 1.564, "PBE0": 1.598, "ωB97M-V": 1.6, "Hartree–Fock": 1.676, "MP2": 1.582, "CCSD(T)": 1.596}, {"member": "Re", "r²SCAN": 1.585, "LDA": 1.554, "PBE0": 1.59, "ωB97M-V": 1.596, "Hartree–Fock": 1.679, "MP2": 1.597, "CCSD(T)": 1.605}, {"member": "Os", "r²SCAN": 1.559, "LDA": 1.53, "PBE0": 1.563, "ωB97M-V": 1.569, "Hartree–Fock": 1.643, "MP2": 1.561, "CCSD(T)": 1.573}, {"member": "Ir", "r²SCAN": 1.541, "LDA": 1.51, "PBE0": 1.544, "ωB97M-V": 1.548, "Hartree–Fock": 1.622, "MP2": 1.535, "CCSD(T)": 1.55}, {"member": "Pt", "r²SCAN": 1.554, "LDA": 1.53, "PBE0": 1.56, "ωB97M-V": 1.564, "Hartree–Fock": 1.618, "MP2": 1.554, "CCSD(T)": 1.564}, {"member": "Au", "r²SCAN": 1.599, "LDA": 1.578, "PBE0": 1.607, "ωB97M-V": 1.612, "Hartree–Fock": 1.654, "MP2": 1.606, "CCSD(T)": 1.614}, {"member": "Hg", "r²SCAN": 1.684, "LDA": 1.658, "PBE0": 1.69, "ωB97M-V": 1.692, "Hartree–Fock": 1.742, "MP2": 1.694, "CCSD(T)": 1.702}, {"member": "Tl", "r²SCAN": 1.669, "LDA": 1.638, "PBE0": 1.673, "ωB97M-V": 1.675, "Hartree–Fock": 1.74, "MP2": 1.661, "CCSD(T)": 1.673}, {"member": "Pb", "r²SCAN": 1.67, "LDA": 1.641, "PBE0": 1.672, "ωB97M-V": 1.674, "Hartree–Fock": 1.73, "MP2": 1.665, "CCSD(T)": 1.674}, {"member": "Bi", "r²SCAN": 1.683, "LDA": 1.65, "PBE0": 1.681, "ωB97M-V": 1.68, "Hartree–Fock": 1.742, "MP2": 1.678, "CCSD(T)": 1.684}], "agreement": {"margin": 0.005, "all methods but Hartree–Fock": {"on_each_member's_sign": {"agree": 70, "disagree": 0}, "on_each_pair's_order": {"agree": 2276, "disagree": 46, "too_close_to_tell": 93}}, "all methods": {"on_each_member's_sign": {"agree": 70, "disagree": 0}, "on_each_pair's_order": {"agree": 2197, "disagree": 119, "too_close_to_tell": 99}}, "LDA against r²SCAN": {"on_each_member's_sign": {"agree": 70, "disagree": 0}, "on_each_pair's_order": {"agree": 2332, "disagree": 6, "too_close_to_tell": 77}, "mean_difference": -0.0282, "mean_absolute_difference_as_percent_of_the_mean_size": 1.9, "mean_absolute_difference_in_changes_between_members_as_percent_of_their_mean_size": 3.9}, "PBE0 against r²SCAN": {"on_each_member's_sign": {"agree": 70, "disagree": 0}, "on_each_pair's_order": {"agree": 2349, "disagree": 0, "too_close_to_tell": 66}, "mean_difference": 0.00421, "mean_absolute_difference_as_percent_of_the_mean_size": 0.3, "mean_absolute_difference_in_changes_between_members_as_percent_of_their_mean_size": 2.5}, "ωB97M-V against r²SCAN": {"on_each_member's_sign": {"agree": 70, "disagree": 0}, "on_each_pair's_order": {"agree": 2333, "disagree": 2, "too_close_to_tell": 80}, "mean_difference": 0.00659, "mean_absolute_difference_as_percent_of_the_mean_size": 0.5, "mean_absolute_difference_in_changes_between_members_as_percent_of_their_mean_size": 4.1}, "MP2 against r²SCAN": {"on_each_member's_sign": {"agree": 70, "disagree": 0}, "on_each_pair's_order": {"agree": 2303, "disagree": 28, "too_close_to_tell": 84}, "mean_difference": 0.00153, "mean_absolute_difference_as_percent_of_the_mean_size": 0.6, "mean_absolute_difference_in_changes_between_members_as_percent_of_their_mean_size": 7.0}, "CCSD(T) against r²SCAN": {"on_each_member's_sign": {"agree": 70, "disagree": 0}, "on_each_pair's_order": {"agree": 2327, "disagree": 9, "too_close_to_tell": 79}, "mean_difference": 0.00981, "mean_absolute_difference_as_percent_of_the_mean_size": 0.7, "mean_absolute_difference_in_changes_between_members_as_percent_of_their_mean_size": 4.8}, "Hartree–Fock against r²SCAN": {"on_each_member's_sign": {"agree": 70, "disagree": 0}, "on_each_pair's_order": {"agree": 2247, "disagree": 70, "too_close_to_tell": 98}, "mean_difference": 0.0687, "mean_absolute_difference_as_percent_of_the_mean_size": 4.5, "mean_absolute_difference_in_changes_between_members_as_percent_of_their_mean_size": 14.7}}}, {"quantity": "the closest approach at 100 eV, in Å", "methods_and_checks": [{"for": ["H", "He", "Li", "Be", "B", "C", "N", "O", "F", "Ne", "Na", "Mg", "Al", "Si", "P", "S", "Cl", "Ar", "K", "Ca", "Sc", "Ti", "V", "Cr", "Mn", "Fe", "Co", "Ni", "Cu", "Zn", "Ga", "Ge", "As", "Se", "Br", "Kr", "Rb", "Sr", "Y", "Zr", "Nb", "Mo", "Ru", "Rh", "Pd", "Ag", "Cd", "In", "Sn", "Sb", "Te", "I", "Xe", "Cs", "Ba", "La", "Lu", "Hf", "Ta", "W", "Re", "Os", "Ir", "Pt", "Au", "Hg", "Tl", "Pb", "Bi"], "about": "All-electron calculations in PySCF, spin-unrestricted, with scalar relativity (spin-free X2C), Gaussian nuclei, density fitting and no spin–orbit coupling. The basis is Dyall's uncontracted all-electron triple-zeta one, to which we added even-tempered diffuse functions, and d and f functions in its gaps. It has no counterpoise correction. Of the functionals, r²SCAN is the main one, and only ωB97M-V has a term for dispersion. At each distance r²SCAN searched the spins and the numbers of filled σ, π, δ and φ orbitals, in the like double-zeta basis, with real orbitals and the symmetry C2v. It moved one electron at a time, tried the neighbouring distances' configurations and orbitals, and tried opposite spins on the two atoms. The other methods ranked up to twelve of its configurations within 2 eV of its lowest, in that basis. Its own lowest few and each of theirs were then run in the triple-zeta basis, where each method gives its lowest. They all start from r²SCAN's orbitals, so they can miss a state that it puts higher or lacks, as where Hartree–Fock would part the two spins further, or slide into another of the same symmetry. No solution's stability was tested, so one may be a saddle point, and too high. For each free atom, up to eight within 2 eV were run in every method. A d-block atom was also run from every high-spin filling of its s and d orbitals, and of their hybrids. Under about 100 eV, Hartree–Fock then made a like search of its own for the pair, and gives the lower of its two results. MP2 and CCSD(T) weren't run on that search's states. The turning point of a head-on collision with that energy in the centre-of-mass frame, by interpolating each method's energies. MP2 and CCSD(T) freeze the inner shells of heavy pairs. Hartree–Fock has no correlation, so it's also tallied apart. Pairs of noble gases missed our check against 26 curves of 14 pairs, which were fitted to the scattering of fast beams between 1954 and 1974, and mostly come from one review (Leonas, Sov. Phys. Usp. 15, 266 (1973)). At the middles of those curves, from 0.4 to 78 eV, r²SCAN's closest approach is off by a mean 5.4% (the mark was 5%, the signed mean is +3.7% and the worst 13%), CCSD(T)'s by 5.4% and the ZBL formula's by 9.7%. In its changes between pairs, of a mean 0.61 Å, r²SCAN is off by 21% (the mark was a third), with the right sign in 219 of the 222 over 0.1 Å. Other pairs are unchecked."}, {"for": ["Tc"], "about": "All-electron calculations in PySCF, spin-unrestricted, with scalar relativity (spin-free X2C), Gaussian nuclei, density fitting and no spin–orbit coupling. The basis is Dyall's uncontracted all-electron triple-zeta one, to which we added even-tempered diffuse functions, and d and f functions in its gaps. It has no counterpoise correction. Of the functionals, r²SCAN is the main one, and only ωB97M-V has a term for dispersion. At each distance r²SCAN searched the spins and the numbers of filled σ, π, δ and φ orbitals, in the like double-zeta basis, with real orbitals and the symmetry C2v. It moved one electron at a time, tried the neighbouring distances' configurations and orbitals, and tried opposite spins on the two atoms. The other methods ranked up to twelve of its configurations within 2 eV of its lowest, in that basis. Its own lowest few and each of theirs were then run in the triple-zeta basis, where each method gives its lowest. They all start from r²SCAN's orbitals, so they can miss a state that it puts higher or lacks, as where Hartree–Fock would part the two spins further, or slide into another of the same symmetry. No solution's stability was tested, so one may be a saddle point, and too high. For each free atom, up to eight within 2 eV were run in every method. A d-block atom was also run from every high-spin filling of its s and d orbitals, and of their hybrids. Under about 100 eV, Hartree–Fock then made a like search of its own for the pair, and gives the lower of its two results. MP2 and CCSD(T) weren't run on that search's states. Since r²SCAN doesn't keep Tc's d⁵s², every method, with MP2 and CCSD(T), was also run under about 15 eV from the free atoms' Hartree–Fock orbitals, with Tc in that state and any spins opposed, and gives its lowest result. The turning point of a head-on collision with that energy in the centre-of-mass frame, by interpolating each method's energies. MP2 and CCSD(T) freeze the inner shells of heavy pairs. Hartree–Fock has no correlation, so it's also tallied apart. Pairs of noble gases missed our check against 26 curves of 14 pairs, which were fitted to the scattering of fast beams between 1954 and 1974, and mostly come from one review (Leonas, Sov. Phys. Usp. 15, 266 (1973)). At the middles of those curves, from 0.4 to 78 eV, r²SCAN's closest approach is off by a mean 5.4% (the mark was 5%, the signed mean is +3.7% and the worst 13%), CCSD(T)'s by 5.4% and the ZBL formula's by 9.7%. In its changes between pairs, of a mean 0.61 Å, r²SCAN is off by 21% (the mark was a third), with the right sign in 219 of the 222 over 0.1 Å. Other pairs are unchecked."}], "members": [{"member": "H", "r²SCAN": 0.454, "LDA": 0.453, "PBE0": 0.454, "ωB97M-V": 0.454, "Hartree–Fock": 0.456, "MP2": 0.454, "CCSD(T)": 0.454}, {"member": "He", "r²SCAN": 0.589, "LDA": 0.586, "PBE0": 0.59, "ωB97M-V": 0.59, "Hartree–Fock": 0.594, "MP2": 0.59, "CCSD(T)": 0.59}, {"member": "Li", "r²SCAN": 0.659, "LDA": 0.655, "PBE0": 0.659, "ωB97M-V": 0.659, "Hartree–Fock": 0.664, "MP2": 0.659, "CCSD(T)": 0.659}, {"member": "Be", "r²SCAN": 0.706, "LDA": 0.703, "PBE0": 0.707, "ωB97M-V": 0.708, "Hartree–Fock": 0.712, "MP2": 0.707, "CCSD(T)": 0.708}, {"member": "B", "r²SCAN": 0.735, "LDA": 0.73, "PBE0": 0.736, "ωB97M-V": 0.736, "Hartree–Fock": 0.742, "MP2": 0.735, "CCSD(T)": 0.736}, {"member": "C", "r²SCAN": 0.769, "LDA": 0.763, "PBE0": 0.769, "ωB97M-V": 0.769, "Hartree–Fock": 0.777, "MP2": 0.769, "CCSD(T)": 0.77}, {"member": "N", "r²SCAN": 0.799, "LDA": 0.793, "PBE0": 0.799, "ωB97M-V": 0.799, "Hartree–Fock": 0.809, "MP2": 0.798, "CCSD(T)": 0.8}, {"member": "O", "r²SCAN": 0.817, "LDA": 0.812, "PBE0": 0.818, "ωB97M-V": 0.818, "Hartree–Fock": 0.826, "MP2": 0.817, "CCSD(T)": 0.819}, {"member": "F", "r²SCAN": 0.836, "LDA": 0.831, "PBE0": 0.836, "ωB97M-V": 0.837, "Hartree–Fock": 0.841, "MP2": 0.836, "CCSD(T)": 0.837}, {"member": "Ne", "r²SCAN": 0.868, "LDA": 0.863, "PBE0": 0.868, "ωB97M-V": 0.868, "Hartree–Fock": 0.871, "MP2": 0.868, "CCSD(T)": 0.868}, {"member": "Na", "r²SCAN": 0.885, "LDA": 0.881, "PBE0": 0.885, "ωB97M-V": 0.886, "Hartree–Fock": 0.89, "MP2": 0.886, "CCSD(T)": 0.885}, {"member": "Mg", "r²SCAN": 0.902, "LDA": 0.898, "PBE0": 0.903, "ωB97M-V": 0.904, "Hartree–Fock": 0.908, "MP2": 0.903, "CCSD(T)": 0.903}, {"member": "Al", "r²SCAN": 0.913, "LDA": 0.908, "PBE0": 0.913, "ωB97M-V": 0.914, "Hartree–Fock": 0.919, "MP2": 0.912, "CCSD(T)": 0.913}, {"member": "Si", "r²SCAN": 0.93, "LDA": 0.925, "PBE0": 0.931, "ωB97M-V": 0.931, "Hartree–Fock": 0.937, "MP2": 0.93, "CCSD(T)": 0.931}, {"member": "P", "r²SCAN": 0.949, "LDA": 0.943, "PBE0": 0.949, "ωB97M-V": 0.949, "Hartree–Fock": 0.958, "MP2": 0.949, "CCSD(T)": 0.95}, {"member": "S", "r²SCAN": 0.969, "LDA": 0.962, "PBE0": 0.969, "ωB97M-V": 0.969, "Hartree–Fock": 0.978, "MP2": 0.969, "CCSD(T)": 0.97}, {"member": "Cl", "r²SCAN": 0.99, "LDA": 0.984, "PBE0": 0.991, "ωB97M-V": 0.992, "Hartree–Fock": 1.0, "MP2": 0.991, "CCSD(T)": 0.993}, {"member": "Ar", "r²SCAN": 1.021, "LDA": 1.015, "PBE0": 1.022, "ωB97M-V": 1.023, "Hartree–Fock": 1.032, "MP2": 1.023, "CCSD(T)": 1.024}, {"member": "K", "r²SCAN": 1.028, "LDA": 1.021, "PBE0": 1.028, "ωB97M-V": 1.03, "Hartree–Fock": 1.042, "MP2": 1.029, "CCSD(T)": 1.031}, {"member": "Ca", "r²SCAN": 1.029, "LDA": 1.022, "PBE0": 1.03, "ωB97M-V": 1.032, "Hartree–Fock": 1.044, "MP2": 1.032, "CCSD(T)": 1.035}, {"member": "Sc", "r²SCAN": 1.021, "LDA": 1.015, "PBE0": 1.023, "ωB97M-V": 1.025, "Hartree–Fock": 1.037, "MP2": 1.024, "CCSD(T)": 1.026}, {"member": "Ti", "r²SCAN": 1.016, "LDA": 1.009, "PBE0": 1.017, "ωB97M-V": 1.019, "Hartree–Fock": 1.031, "MP2": 1.016, "CCSD(T)": 1.02}, {"member": "V", "r²SCAN": 1.013, "LDA": 1.005, "PBE0": 1.014, "ωB97M-V": 1.014, "Hartree–Fock": 1.028, "MP2": 1.01, "CCSD(T)": 1.015}, {"member": "Cr", "r²SCAN": 1.012, "LDA": 1.003, "PBE0": 1.013, "ωB97M-V": 1.013, "Hartree–Fock": 1.027, "MP2": 1.007, "CCSD(T)": 1.012}, {"member": "Mn", "r²SCAN": 1.007, "LDA": 0.999, "PBE0": 1.009, "ωB97M-V": 1.01, "Hartree–Fock": 1.025, "MP2": 1.012, "CCSD(T)": 1.014}, {"member": "Fe", "r²SCAN": 1.0, "LDA": 0.992, "PBE0": 1.002, "ωB97M-V": 1.002, "Hartree–Fock": 1.016, "MP2": 1.005, "CCSD(T)": 1.006}, {"member": "Co", "r²SCAN": 0.995, "LDA": 0.988, "PBE0": 0.997, "ωB97M-V": 0.998, "Hartree–Fock": 1.009, "MP2": 0.991, "CCSD(T)": 0.997}, {"member": "Ni", "r²SCAN": 0.992, "LDA": 0.988, "PBE0": 0.994, "ωB97M-V": 0.995, "Hartree–Fock": 1.004, "MP2": 0.991, "CCSD(T)": 0.993}, {"member": "Cu", "r²SCAN": 0.996, "LDA": 0.993, "PBE0": 0.997, "ωB97M-V": 0.998, "Hartree–Fock": 1.0, "MP2": 0.997, "CCSD(T)": 0.996}, {"member": "Zn", "r²SCAN": 1.004, "LDA": 1.001, "PBE0": 1.006, "ωB97M-V": 1.006, "Hartree–Fock": 1.008, "MP2": 1.004, "CCSD(T)": 1.004}, {"member": "Ga", "r²SCAN": 1.005, "LDA": 1.001, "PBE0": 1.007, "ωB97M-V": 1.007, "Hartree–Fock": 1.011, "MP2": 1.004, "CCSD(T)": 1.005}, {"member": "Ge", "r²SCAN": 1.017, "LDA": 1.012, "PBE0": 1.018, "ωB97M-V": 1.018, "Hartree–Fock": 1.023, "MP2": 1.016, "CCSD(T)": 1.017}, {"member": "As", "r²SCAN": 1.031, "LDA": 1.025, "PBE0": 1.032, "ωB97M-V": 1.032, "Hartree–Fock": 1.039, "MP2": 1.03, "CCSD(T)": 1.031}, {"member": "Se", "r²SCAN": 1.049, "LDA": 1.043, "PBE0": 1.049, "ωB97M-V": 1.05, "Hartree–Fock": 1.057, "MP2": 1.048, "CCSD(T)": 1.049}, {"member": "Br", "r²SCAN": 1.07, "LDA": 1.064, "PBE0": 1.07, "ωB97M-V": 1.072, "Hartree–Fock": 1.078, "MP2": 1.069, "CCSD(T)": 1.071}, {"member": "Kr", "r²SCAN": 1.101, "LDA": 1.094, "PBE0": 1.101, "ωB97M-V": 1.102, "Hartree–Fock": 1.11, "MP2": 1.1, "CCSD(T)": 1.102}, {"member": "Rb", "r²SCAN": 1.109, "LDA": 1.103, "PBE0": 1.11, "ωB97M-V": 1.111, "Hartree–Fock": 1.121, "MP2": 1.11, "CCSD(T)": 1.112}, {"member": "Sr", "r²SCAN": 1.116, "LDA": 1.11, "PBE0": 1.117, "ωB97M-V": 1.119, "Hartree–Fock": 1.128, "MP2": 1.118, "CCSD(T)": 1.12}, {"member": "Y", "r²SCAN": 1.113, "LDA": 1.106, "PBE0": 1.113, "ωB97M-V": 1.115, "Hartree–Fock": 1.125, "MP2": 1.114, "CCSD(T)": 1.117}, {"member": "Zr", "r²SCAN": 1.11, "LDA": 1.102, "PBE0": 1.11, "ωB97M-V": 1.112, "Hartree–Fock": 1.122, "MP2": 1.11, "CCSD(T)": 1.113}, {"member": "Nb", "r²SCAN": 1.109, "LDA": 1.101, "PBE0": 1.109, "ωB97M-V": 1.109, "Hartree–Fock": 1.123, "MP2": 1.107, "CCSD(T)": 1.11}, {"member": "Mo", "r²SCAN": 1.11, "LDA": 1.1, "PBE0": 1.109, "ωB97M-V": 1.109, "Hartree–Fock": 1.125, "MP2": 1.107, "CCSD(T)": 1.11}, {"member": "Tc", "r²SCAN": 1.105, "LDA": 1.097, "PBE0": 1.106, "ωB97M-V": 1.106, "Hartree–Fock": 1.122, "MP2": 1.103, "CCSD(T)": 1.107}, {"member": "Ru", "r²SCAN": 1.104, "LDA": 1.096, "PBE0": 1.105, "ωB97M-V": 1.105, "Hartree–Fock": 1.117, "MP2": 1.1, "CCSD(T)": 1.104}, {"member": "Rh", "r²SCAN": 1.104, "LDA": 1.097, "PBE0": 1.105, "ωB97M-V": 1.105, "Hartree–Fock": 1.115, "MP2": 1.101, "CCSD(T)": 1.105}, {"member": "Pd", "r²SCAN": 1.107, "LDA": 1.103, "PBE0": 1.108, "ωB97M-V": 1.11, "Hartree–Fock": 1.114, "MP2": 1.107, "CCSD(T)": 1.108}, {"member": "Ag", "r²SCAN": 1.116, "LDA": 1.111, "PBE0": 1.117, "ωB97M-V": 1.117, "Hartree–Fock": 1.122, "MP2": 1.115, "CCSD(T)": 1.116}, {"member": "Cd", "r²SCAN": 1.124, "LDA": 1.119, "PBE0": 1.124, "ωB97M-V": 1.125, "Hartree–Fock": 1.13, "MP2": 1.123, "CCSD(T)": 1.124}, {"member": "In", "r²SCAN": 1.122, "LDA": 1.117, "PBE0": 1.123, "ωB97M-V": 1.124, "Hartree–Fock": 1.13, "MP2": 1.121, "CCSD(T)": 1.123}, {"member": "Sn", "r²SCAN": 1.13, "LDA": 1.124, "PBE0": 1.131, "ωB97M-V": 1.132, "Hartree–Fock": 1.139, "MP2": 1.129, "CCSD(T)": 1.131}, {"member": "Sb", "r²SCAN": 1.142, "LDA": 1.134, "PBE0": 1.141, "ωB97M-V": 1.142, "Hartree–Fock": 1.151, "MP2": 1.14, "CCSD(T)": 1.142}, {"member": "Te", "r²SCAN": 1.155, "LDA": 1.148, "PBE0": 1.155, "ωB97M-V": 1.156, "Hartree–Fock": 1.164, "MP2": 1.154, "CCSD(T)": 1.155}, {"member": "I", "r²SCAN": 1.171, "LDA": 1.164, "PBE0": 1.171, "ωB97M-V": 1.173, "Hartree–Fock": 1.181, "MP2": 1.17, "CCSD(T)": 1.172}, {"member": "Xe", "r²SCAN": 1.196, "LDA": 1.188, "PBE0": 1.196, "ωB97M-V": 1.197, "Hartree–Fock": 1.206, "MP2": 1.195, "CCSD(T)": 1.197}, {"member": "Cs", "r²SCAN": 1.199, "LDA": 1.191, "PBE0": 1.199, "ωB97M-V": 1.2, "Hartree–Fock": 1.212, "MP2": 1.199, "CCSD(T)": 1.201}, {"member": "Ba", "r²SCAN": 1.199, "LDA": 1.193, "PBE0": 1.201, "ωB97M-V": 1.203, "Hartree–Fock": 1.215, "MP2": 1.203, "CCSD(T)": 1.205}, {"member": "La", "r²SCAN": 1.191, "LDA": 1.183, "PBE0": 1.192, "ωB97M-V": 1.193, "Hartree–Fock": 1.21, "MP2": 1.196, "CCSD(T)": 1.199}, {"member": "Lu", "r²SCAN": 1.131, "LDA": 1.126, "PBE0": 1.133, "ωB97M-V": 1.134, "Hartree–Fock": 1.141, "MP2": 1.129, "CCSD(T)": 1.133}, {"member": "Hf", "r²SCAN": 1.132, "LDA": 1.126, "PBE0": 1.133, "ωB97M-V": 1.135, "Hartree–Fock": 1.143, "MP2": 1.13, "CCSD(T)": 1.134}, {"member": "Ta", "r²SCAN": 1.134, "LDA": 1.128, "PBE0": 1.135, "ωB97M-V": 1.136, "Hartree–Fock": 1.146, "MP2": 1.133, "CCSD(T)": 1.136}, {"member": "W", "r²SCAN": 1.138, "LDA": 1.13, "PBE0": 1.138, "ωB97M-V": 1.138, "Hartree–Fock": 1.152, "MP2": 1.135, "CCSD(T)": 1.138}, {"member": "Re", "r²SCAN": 1.139, "LDA": 1.131, "PBE0": 1.14, "ωB97M-V": 1.141, "Hartree–Fock": 1.155, "MP2": 1.142, "CCSD(T)": 1.144}, {"member": "Os", "r²SCAN": 1.139, "LDA": 1.131, "PBE0": 1.139, "ωB97M-V": 1.141, "Hartree–Fock": 1.152, "MP2": 1.141, "CCSD(T)": 1.143}, {"member": "Ir", "r²SCAN": 1.142, "LDA": 1.135, "PBE0": 1.142, "ωB97M-V": 1.143, "Hartree–Fock": 1.153, "MP2": 1.143, "CCSD(T)": 1.145}, {"member": "Pt", "r²SCAN": 1.147, "LDA": 1.142, "PBE0": 1.148, "ωB97M-V": 1.149, "Hartree–Fock": 1.155, "MP2": 1.149, "CCSD(T)": 1.151}, {"member": "Au", "r²SCAN": 1.157, "LDA": 1.152, "PBE0": 1.158, "ωB97M-V": 1.159, "Hartree–Fock": 1.165, "MP2": 1.16, "CCSD(T)": 1.161}, {"member": "Hg", "r²SCAN": 1.171, "LDA": 1.165, "PBE0": 1.171, "ωB97M-V": 1.172, "Hartree–Fock": 1.177, "MP2": 1.173, "CCSD(T)": 1.174}, {"member": "Tl", "r²SCAN": 1.172, "LDA": 1.166, "PBE0": 1.172, "ωB97M-V": 1.172, "Hartree–Fock": 1.179, "MP2": 1.171, "CCSD(T)": 1.172}, {"member": "Pb", "r²SCAN": 1.181, "LDA": 1.174, "PBE0": 1.181, "ωB97M-V": 1.182, "Hartree–Fock": 1.189, "MP2": 1.179, "CCSD(T)": 1.181}, {"member": "Bi", "r²SCAN": 1.192, "LDA": 1.185, "PBE0": 1.192, "ωB97M-V": 1.192, "Hartree–Fock": 1.201, "MP2": 1.191, "CCSD(T)": 1.192}], "agreement": {"margin": 0.005, "all methods but Hartree–Fock": {"on_each_member's_sign": {"agree": 70, "disagree": 0}, "on_each_pair's_order": {"agree": 2291, "disagree": 0, "too_close_to_tell": 124}}, "all methods": {"on_each_member's_sign": {"agree": 70, "disagree": 0}, "on_each_pair's_order": {"agree": 2269, "disagree": 3, "too_close_to_tell": 143}}, "LDA against r²SCAN": {"on_each_member's_sign": {"agree": 70, "disagree": 0}, "on_each_pair's_order": {"agree": 2306, "disagree": 0, "too_close_to_tell": 109}, "mean_difference": -0.00609, "mean_absolute_difference_as_percent_of_the_mean_size": 0.6, "mean_absolute_difference_in_changes_between_members_as_percent_of_their_mean_size": 1.2}, "PBE0 against r²SCAN": {"on_each_member's_sign": {"agree": 70, "disagree": 0}, "on_each_pair's_order": {"agree": 2313, "disagree": 0, "too_close_to_tell": 102}, "mean_difference": 0.000657, "mean_absolute_difference_as_percent_of_the_mean_size": 0.1, "mean_absolute_difference_in_changes_between_members_as_percent_of_their_mean_size": 0.5}, "ωB97M-V against r²SCAN": {"on_each_member's_sign": {"agree": 70, "disagree": 0}, "on_each_pair's_order": {"agree": 2313, "disagree": 0, "too_close_to_tell": 102}, "mean_difference": 0.00146, "mean_absolute_difference_as_percent_of_the_mean_size": 0.1, "mean_absolute_difference_in_changes_between_members_as_percent_of_their_mean_size": 0.7}, "MP2 against r²SCAN": {"on_each_member's_sign": {"agree": 70, "disagree": 0}, "on_each_pair's_order": {"agree": 2307, "disagree": 0, "too_close_to_tell": 108}, "mean_difference": -7.14e-05, "mean_absolute_difference_as_percent_of_the_mean_size": 0.1, "mean_absolute_difference_in_changes_between_members_as_percent_of_their_mean_size": 1.4}, "CCSD(T) against r²SCAN": {"on_each_member's_sign": {"agree": 70, "disagree": 0}, "on_each_pair's_order": {"agree": 2308, "disagree": 0, "too_close_to_tell": 107}, "mean_difference": 0.00179, "mean_absolute_difference_as_percent_of_the_mean_size": 0.2, "mean_absolute_difference_in_changes_between_members_as_percent_of_their_mean_size": 1.3}, "Hartree–Fock against r²SCAN": {"on_each_member's_sign": {"agree": 70, "disagree": 0}, "on_each_pair's_order": {"agree": 2289, "disagree": 0, "too_close_to_tell": 126}, "mean_difference": 0.00999, "mean_absolute_difference_as_percent_of_the_mean_size": 1.0, "mean_absolute_difference_in_changes_between_members_as_percent_of_their_mean_size": 2.8}}}, {"quantity": "the closest approach at 100 eV less the ZBL formula's, in % of that", "methods_and_checks": [{"for": ["H", "He", "Li", "Be", "B", "C", "N", "O", "F", "Ne", "Na", "Mg", "Al", "Si", "P", "S", "Cl", "Ar", "K", "Ca", "Sc", "Ti", "V", "Cr", "Mn", "Fe", "Co", "Ni", "Cu", "Zn", "Ga", "Ge", "As", "Se", "Br", "Kr", "Rb", "Sr", "Y", "Zr", "Nb", "Mo", "Ru", "Rh", "Pd", "Ag", "Cd", "In", "Sn", "Sb", "Te", "I", "Xe", "Cs", "Ba", "La", "Lu", "Hf", "Ta", "W", "Re", "Os", "Ir", "Pt", "Au", "Hg", "Tl", "Pb", "Bi"], "about": "All-electron calculations in PySCF, spin-unrestricted, with scalar relativity (spin-free X2C), Gaussian nuclei, density fitting and no spin–orbit coupling. The basis is Dyall's uncontracted all-electron triple-zeta one, to which we added even-tempered diffuse functions, and d and f functions in its gaps. It has no counterpoise correction. Of the functionals, r²SCAN is the main one, and only ωB97M-V has a term for dispersion. At each distance r²SCAN searched the spins and the numbers of filled σ, π, δ and φ orbitals, in the like double-zeta basis, with real orbitals and the symmetry C2v. It moved one electron at a time, tried the neighbouring distances' configurations and orbitals, and tried opposite spins on the two atoms. The other methods ranked up to twelve of its configurations within 2 eV of its lowest, in that basis. Its own lowest few and each of theirs were then run in the triple-zeta basis, where each method gives its lowest. They all start from r²SCAN's orbitals, so they can miss a state that it puts higher or lacks, as where Hartree–Fock would part the two spins further, or slide into another of the same symmetry. No solution's stability was tested, so one may be a saddle point, and too high. For each free atom, up to eight within 2 eV were run in every method. A d-block atom was also run from every high-spin filling of its s and d orbitals, and of their hybrids. Under about 100 eV, Hartree–Fock then made a like search of its own for the pair, and gives the lower of its two results. MP2 and CCSD(T) weren't run on that search's states. The turning point of a head-on collision with that energy in the centre-of-mass frame, by interpolating each method's energies. MP2 and CCSD(T) freeze the inner shells of heavy pairs. Hartree–Fock has no correlation, so it's also tallied apart. Pairs of noble gases missed our check against 26 curves of 14 pairs, which were fitted to the scattering of fast beams between 1954 and 1974, and mostly come from one review (Leonas, Sov. Phys. Usp. 15, 266 (1973)). At the middles of those curves, from 0.4 to 78 eV, r²SCAN's closest approach is off by a mean 5.4% (the mark was 5%, the signed mean is +3.7% and the worst 13%), CCSD(T)'s by 5.4% and the ZBL formula's by 9.7%. In its changes between pairs, of a mean 0.61 Å, r²SCAN is off by 21% (the mark was a third), with the right sign in 219 of the 222 over 0.1 Å. Other pairs are unchecked."}, {"for": ["Tc"], "about": "All-electron calculations in PySCF, spin-unrestricted, with scalar relativity (spin-free X2C), Gaussian nuclei, density fitting and no spin–orbit coupling. The basis is Dyall's uncontracted all-electron triple-zeta one, to which we added even-tempered diffuse functions, and d and f functions in its gaps. It has no counterpoise correction. Of the functionals, r²SCAN is the main one, and only ωB97M-V has a term for dispersion. At each distance r²SCAN searched the spins and the numbers of filled σ, π, δ and φ orbitals, in the like double-zeta basis, with real orbitals and the symmetry C2v. It moved one electron at a time, tried the neighbouring distances' configurations and orbitals, and tried opposite spins on the two atoms. The other methods ranked up to twelve of its configurations within 2 eV of its lowest, in that basis. Its own lowest few and each of theirs were then run in the triple-zeta basis, where each method gives its lowest. They all start from r²SCAN's orbitals, so they can miss a state that it puts higher or lacks, as where Hartree–Fock would part the two spins further, or slide into another of the same symmetry. No solution's stability was tested, so one may be a saddle point, and too high. For each free atom, up to eight within 2 eV were run in every method. A d-block atom was also run from every high-spin filling of its s and d orbitals, and of their hybrids. Under about 100 eV, Hartree–Fock then made a like search of its own for the pair, and gives the lower of its two results. MP2 and CCSD(T) weren't run on that search's states. Since r²SCAN doesn't keep Tc's d⁵s², every method, with MP2 and CCSD(T), was also run under about 15 eV from the free atoms' Hartree–Fock orbitals, with Tc in that state and any spins opposed, and gives its lowest result. The turning point of a head-on collision with that energy in the centre-of-mass frame, by interpolating each method's energies. MP2 and CCSD(T) freeze the inner shells of heavy pairs. Hartree–Fock has no correlation, so it's also tallied apart. Pairs of noble gases missed our check against 26 curves of 14 pairs, which were fitted to the scattering of fast beams between 1954 and 1974, and mostly come from one review (Leonas, Sov. Phys. Usp. 15, 266 (1973)). At the middles of those curves, from 0.4 to 78 eV, r²SCAN's closest approach is off by a mean 5.4% (the mark was 5%, the signed mean is +3.7% and the worst 13%), CCSD(T)'s by 5.4% and the ZBL formula's by 9.7%. In its changes between pairs, of a mean 0.61 Å, r²SCAN is off by 21% (the mark was a third), with the right sign in 219 of the 222 over 0.1 Å. Other pairs are unchecked."}], "members": [{"member": "H", "r²SCAN": -8.6, "LDA": -8.8, "PBE0": -8.6, "ωB97M-V": -8.6, "Hartree–Fock": -8.2, "MP2": -8.6, "CCSD(T)": -8.6}, {"member": "He", "r²SCAN": -4.4, "LDA": -4.9, "PBE0": -4.4, "ωB97M-V": -4.3, "Hartree–Fock": -3.7, "MP2": -4.3, "CCSD(T)": -4.3}, {"member": "Li", "r²SCAN": -4.5, "LDA": -5.1, "PBE0": -4.5, "ωB97M-V": -4.5, "Hartree–Fock": -3.7, "MP2": -4.5, "CCSD(T)": -4.5}, {"member": "Be", "r²SCAN": -4.9, "LDA": -5.4, "PBE0": -4.8, "ωB97M-V": -4.8, "Hartree–Fock": -4.2, "MP2": -4.8, "CCSD(T)": -4.7}, {"member": "B", "r²SCAN": -6.3, "LDA": -6.9, "PBE0": -6.2, "ωB97M-V": -6.2, "Hartree–Fock": -5.4, "MP2": -6.3, "CCSD(T)": -6.2}, {"member": "C", "r²SCAN": -6.1, "LDA": -6.7, "PBE0": -6.0, "ωB97M-V": -6.0, "Hartree–Fock": -5.1, "MP2": -6.1, "CCSD(T)": -5.9}, {"member": "N", "r²SCAN": -5.6, "LDA": -6.4, "PBE0": -5.7, "ωB97M-V": -5.6, "Hartree–Fock": -4.5, "MP2": -5.7, "CCSD(T)": -5.5}, {"member": "O", "r²SCAN": -6.2, "LDA": -6.9, "PBE0": -6.2, "ωB97M-V": -6.1, "Hartree–Fock": -5.3, "MP2": -6.2, "CCSD(T)": -6.1}, {"member": "F", "r²SCAN": -6.4, "LDA": -6.9, "PBE0": -6.4, "ωB97M-V": -6.3, "Hartree–Fock": -5.8, "MP2": -6.4, "CCSD(T)": -6.3}, {"member": "Ne", "r²SCAN": -4.9, "LDA": -5.3, "PBE0": -4.9, "ωB97M-V": -4.8, "Hartree–Fock": -4.5, "MP2": -4.8, "CCSD(T)": -4.8}, {"member": "Na", "r²SCAN": -4.8, "LDA": -5.3, "PBE0": -4.7, "ωB97M-V": -4.7, "Hartree–Fock": -4.2, "MP2": -4.7, "CCSD(T)": -4.7}, {"member": "Mg", "r²SCAN": -4.5, "LDA": -5.0, "PBE0": -4.4, "ωB97M-V": -4.4, "Hartree–Fock": -4.0, "MP2": -4.5, "CCSD(T)": -4.4}, {"member": "Al", "r²SCAN": -4.9, "LDA": -5.4, "PBE0": -4.8, "ωB97M-V": -4.8, "Hartree–Fock": -4.2, "MP2": -4.9, "CCSD(T)": -4.8}, {"member": "Si", "r²SCAN": -4.4, "LDA": -4.9, "PBE0": -4.3, "ωB97M-V": -4.3, "Hartree–Fock": -3.6, "MP2": -4.4, "CCSD(T)": -4.3}, {"member": "P", "r²SCAN": -3.6, "LDA": -4.3, "PBE0": -3.6, "ωB97M-V": -3.6, "Hartree–Fock": -2.8, "MP2": -3.6, "CCSD(T)": -3.6}, {"member": "S", "r²SCAN": -2.8, "LDA": -3.4, "PBE0": -2.7, "ωB97M-V": -2.7, "Hartree–Fock": -1.8, "MP2": -2.7, "CCSD(T)": -2.6}, {"member": "Cl", "r²SCAN": -1.6, "LDA": -2.2, "PBE0": -1.6, "ωB97M-V": -1.5, "Hartree–Fock": -0.7, "MP2": -1.5, "CCSD(T)": -1.4}, {"member": "Ar", "r²SCAN": 0.5, "LDA": -0.2, "PBE0": 0.5, "ωB97M-V": 0.6, "Hartree–Fock": 1.5, "MP2": 0.6, "CCSD(T)": 0.7}, {"member": "K", "r²SCAN": 0.2, "LDA": -0.5, "PBE0": 0.2, "ωB97M-V": 0.4, "Hartree–Fock": 1.5, "MP2": 0.3, "CCSD(T)": 0.5}, {"member": "Ca", "r²SCAN": -0.6, "LDA": -1.2, "PBE0": -0.4, "ωB97M-V": -0.2, "Hartree–Fock": 0.9, "MP2": -0.2, "CCSD(T)": 0.0}, {"member": "Sc", "r²SCAN": -2.1, "LDA": -2.7, "PBE0": -1.9, "ωB97M-V": -1.8, "Hartree–Fock": -0.5, "MP2": -1.9, "CCSD(T)": -1.6}, {"member": "Ti", "r²SCAN": -3.3, "LDA": -4.0, "PBE0": -3.2, "ωB97M-V": -3.0, "Hartree–Fock": -1.8, "MP2": -3.3, "CCSD(T)": -3.0}, {"member": "V", "r²SCAN": -4.3, "LDA": -5.0, "PBE0": -4.2, "ωB97M-V": -4.1, "Hartree–Fock": -2.9, "MP2": -4.6, "CCSD(T)": -4.1}, {"member": "Cr", "r²SCAN": -5.0, "LDA": -5.8, "PBE0": -4.9, "ωB97M-V": -5.0, "Hartree–Fock": -3.6, "MP2": -5.5, "CCSD(T)": -5.0}, {"member": "Mn", "r²SCAN": -6.0, "LDA": -6.9, "PBE0": -5.9, "ωB97M-V": -5.8, "Hartree–Fock": -4.4, "MP2": -5.6, "CCSD(T)": -5.4}, {"member": "Fe", "r²SCAN": -7.3, "LDA": -8.0, "PBE0": -7.2, "ωB97M-V": -7.1, "Hartree–Fock": -5.8, "MP2": -6.9, "CCSD(T)": -6.8}, {"member": "Co", "r²SCAN": -8.3, "LDA": -8.9, "PBE0": -8.1, "ωB97M-V": -8.0, "Hartree–Fock": -7.0, "MP2": -8.7, "CCSD(T)": -8.1}, {"member": "Ni", "r²SCAN": -9.0, "LDA": -9.5, "PBE0": -8.9, "ωB97M-V": -8.8, "Hartree–Fock": -8.0, "MP2": -9.2, "CCSD(T)": -8.9}, {"member": "Cu", "r²SCAN": -9.2, "LDA": -9.5, "PBE0": -9.1, "ωB97M-V": -9.0, "Hartree–Fock": -8.8, "MP2": -9.1, "CCSD(T)": -9.1}, {"member": "Zn", "r²SCAN": -8.9, "LDA": -9.2, "PBE0": -8.8, "ωB97M-V": -8.7, "Hartree–Fock": -8.5, "MP2": -8.9, "CCSD(T)": -8.9}, {"member": "Ga", "r²SCAN": -9.2, "LDA": -9.6, "PBE0": -9.1, "ωB97M-V": -9.1, "Hartree–Fock": -8.7, "MP2": -9.3, "CCSD(T)": -9.2}, {"member": "Ge", "r²SCAN": -8.6, "LDA": -9.0, "PBE0": -8.5, "ωB97M-V": -8.5, "Hartree–Fock": -8.0, "MP2": -8.7, "CCSD(T)": -8.6}, {"member": "As", "r²SCAN": -7.7, "LDA": -8.2, "PBE0": -7.7, "ωB97M-V": -7.6, "Hartree–Fock": -7.0, "MP2": -7.8, "CCSD(T)": -7.7}, {"member": "Se", "r²SCAN": -6.6, "LDA": -7.1, "PBE0": -6.5, "ωB97M-V": -6.4, "Hartree–Fock": -5.8, "MP2": -6.6, "CCSD(T)": -6.5}, {"member": "Br", "r²SCAN": -5.1, "LDA": -5.6, "PBE0": -5.0, "ωB97M-V": -4.9, "Hartree–Fock": -4.3, "MP2": -5.1, "CCSD(T)": -5.0}, {"member": "Kr", "r²SCAN": -2.7, "LDA": -3.3, "PBE0": -2.7, "ωB97M-V": -2.6, "Hartree–Fock": -1.9, "MP2": -2.7, "CCSD(T)": -2.6}, {"member": "Rb", "r²SCAN": -2.3, "LDA": -2.9, "PBE0": -2.3, "ωB97M-V": -2.2, "Hartree–Fock": -1.3, "MP2": -2.2, "CCSD(T)": -2.1}, {"member": "Sr", "r²SCAN": -2.1, "LDA": -2.6, "PBE0": -2.0, "ωB97M-V": -1.8, "Hartree–Fock": -1.0, "MP2": -1.9, "CCSD(T)": -1.8}, {"member": "Y", "r²SCAN": -2.7, "LDA": -3.3, "PBE0": -2.7, "ωB97M-V": -2.5, "Hartree–Fock": -1.6, "MP2": -2.6, "CCSD(T)": -2.4}, {"member": "Zr", "r²SCAN": -3.3, "LDA": -3.9, "PBE0": -3.3, "ωB97M-V": -3.1, "Hartree–Fock": -2.3, "MP2": -3.3, "CCSD(T)": -3.1}, {"member": "Nb", "r²SCAN": -3.7, "LDA": -4.4, "PBE0": -3.7, "ωB97M-V": -3.7, "Hartree–Fock": -2.5, "MP2": -3.9, "CCSD(T)": -3.6}, {"member": "Mo", "r²SCAN": -3.9, "LDA": -4.7, "PBE0": -4.0, "ωB97M-V": -4.0, "Hartree–Fock": -2.7, "MP2": -4.2, "CCSD(T)": -3.9}, {"member": "Tc", "r²SCAN": -4.6, "LDA": -5.3, "PBE0": -4.6, "ωB97M-V": -4.5, "Hartree–Fock": -3.2, "MP2": -4.8, "CCSD(T)": -4.5}, {"member": "Ru", "r²SCAN": -5.0, "LDA": -5.7, "PBE0": -5.0, "ωB97M-V": -4.9, "Hartree–Fock": -3.9, "MP2": -5.3, "CCSD(T)": -5.0}, {"member": "Rh", "r²SCAN": -5.3, "LDA": -5.9, "PBE0": -5.2, "ωB97M-V": -5.2, "Hartree–Fock": -4.4, "MP2": -5.5, "CCSD(T)": -5.2}, {"member": "Pd", "r²SCAN": -5.3, "LDA": -5.7, "PBE0": -5.2, "ωB97M-V": -5.1, "Hartree–Fock": -4.7, "MP2": -5.3, "CCSD(T)": -5.2}, {"member": "Ag", "r²SCAN": -4.8, "LDA": -5.2, "PBE0": -4.8, "ωB97M-V": -4.7, "Hartree–Fock": -4.3, "MP2": -4.9, "CCSD(T)": -4.8}, {"member": "Cd", "r²SCAN": -4.4, "LDA": -4.8, "PBE0": -4.3, "ωB97M-V": -4.3, "Hartree–Fock": -3.9, "MP2": -4.5, "CCSD(T)": -4.3}, {"member": "In", "r²SCAN": -4.8, "LDA": -5.3, "PBE0": -4.7, "ωB97M-V": -4.7, "Hartree–Fock": -4.1, "MP2": -4.9, "CCSD(T)": -4.7}, {"member": "Sn", "r²SCAN": -4.3, "LDA": -4.8, "PBE0": -4.3, "ωB97M-V": -4.2, "Hartree–Fock": -3.6, "MP2": -4.4, "CCSD(T)": -4.3}, {"member": "Sb", "r²SCAN": -3.6, "LDA": -4.2, "PBE0": -3.6, "ωB97M-V": -3.6, "Hartree–Fock": -2.9, "MP2": -3.7, "CCSD(T)": -3.6}, {"member": "Te", "r²SCAN": -2.7, "LDA": -3.3, "PBE0": -2.8, "ωB97M-V": -2.7, "Hartree–Fock": -2.0, "MP2": -2.9, "CCSD(T)": -2.7}, {"member": "I", "r²SCAN": -1.6, "LDA": -2.2, "PBE0": -1.6, "ωB97M-V": -1.5, "Hartree–Fock": -0.8, "MP2": -1.7, "CCSD(T)": -1.5}, {"member": "Xe", "r²SCAN": 0.2, "LDA": -0.4, "PBE0": 0.2, "ωB97M-V": 0.4, "Hartree–Fock": 1.1, "MP2": 0.2, "CCSD(T)": 0.3}, {"member": "Cs", "r²SCAN": 0.2, "LDA": -0.4, "PBE0": 0.3, "ωB97M-V": 0.4, "Hartree–Fock": 1.3, "MP2": 0.2, "CCSD(T)": 0.4}, {"member": "Ba", "r²SCAN": 0.1, "LDA": -0.5, "PBE0": 0.2, "ωB97M-V": 0.4, "Hartree–Fock": 1.4, "MP2": 0.3, "CCSD(T)": 0.5}, {"member": "La", "r²SCAN": -0.8, "LDA": -1.5, "PBE0": -0.7, "ωB97M-V": -0.6, "Hartree–Fock": 0.7, "MP2": -0.4, "CCSD(T)": -0.2}, {"member": "Lu", "r²SCAN": -8.2, "LDA": -8.6, "PBE0": -8.1, "ωB97M-V": -8.0, "Hartree–Fock": -7.4, "MP2": -8.4, "CCSD(T)": -8.1}, {"member": "Hf", "r²SCAN": -8.3, "LDA": -8.8, "PBE0": -8.2, "ωB97M-V": -8.0, "Hartree–Fock": -7.4, "MP2": -8.5, "CCSD(T)": -8.2}, {"member": "Ta", "r²SCAN": -8.3, "LDA": -8.8, "PBE0": -8.2, "ωB97M-V": -8.1, "Hartree–Fock": -7.3, "MP2": -8.4, "CCSD(T)": -8.1}, {"member": "W", "r²SCAN": -8.1, "LDA": -8.8, "PBE0": -8.0, "ωB97M-V": -8.1, "Hartree–Fock": -6.9, "MP2": -8.3, "CCSD(T)": -8.1}, {"member": "Re", "r²SCAN": -8.1, "LDA": -8.8, "PBE0": -8.1, "ωB97M-V": -8.0, "Hartree–Fock": -6.9, "MP2": -7.9, "CCSD(T)": -7.7}, {"member": "Os", "r²SCAN": -8.3, "LDA": -8.9, "PBE0": -8.2, "ωB97M-V": -8.1, "Hartree–Fock": -7.2, "MP2": -8.1, "CCSD(T)": -7.9}, {"member": "Ir", "r²SCAN": -8.2, "LDA": -8.8, "PBE0": -8.2, "ωB97M-V": -8.1, "Hartree–Fock": -7.3, "MP2": -8.1, "CCSD(T)": -7.9}, {"member": "Pt", "r²SCAN": -7.9, "LDA": -8.3, "PBE0": -7.8, "ωB97M-V": -7.7, "Hartree–Fock": -7.2, "MP2": -7.7, "CCSD(T)": -7.6}, {"member": "Au", "r²SCAN": -7.2, "LDA": -7.6, "PBE0": -7.1, "ωB97M-V": -7.0, "Hartree–Fock": -6.6, "MP2": -7.0, "CCSD(T)": -6.9}, {"member": "Hg", "r²SCAN": -6.3, "LDA": -6.7, "PBE0": -6.2, "ωB97M-V": -6.2, "Hartree–Fock": -5.7, "MP2": -6.1, "CCSD(T)": -6.0}, {"member": "Tl", "r²SCAN": -6.3, "LDA": -6.8, "PBE0": -6.3, "ωB97M-V": -6.3, "Hartree–Fock": -5.7, "MP2": -6.4, "CCSD(T)": -6.3}, {"member": "Pb", "r²SCAN": -5.7, "LDA": -6.2, "PBE0": -5.7, "ωB97M-V": -5.6, "Hartree–Fock": -5.1, "MP2": -5.9, "CCSD(T)": -5.7}, {"member": "Bi", "r²SCAN": -4.9, "LDA": -5.5, "PBE0": -4.9, "ωB97M-V": -4.9, "Hartree–Fock": -4.2, "MP2": -5.0, "CCSD(T)": -4.9}], "agreement": {"margin": 0.5, "all methods but Hartree–Fock": {"on_each_member's_sign": {"agree": 63, "disagree": 0, "too_close_to_tell": 7}, "on_each_pair's_order": {"agree": 2028, "disagree": 0, "too_close_to_tell": 387}}, "all methods": {"on_each_member's_sign": {"agree": 62, "disagree": 2, "too_close_to_tell": 6}, "on_each_pair's_order": {"agree": 1990, "disagree": 6, "too_close_to_tell": 419}}, "LDA against r²SCAN": {"on_each_member's_sign": {"agree": 65, "disagree": 0, "too_close_to_tell": 5}, "on_each_pair's_order": {"agree": 2072, "disagree": 0, "too_close_to_tell": 343}, "mean_difference": -0.563, "mean_absolute_difference_as_percent_of_the_mean_size": 11.2, "mean_absolute_difference_in_changes_between_members_as_percent_of_their_mean_size": 4.8}, "PBE0 against r²SCAN": {"on_each_member's_sign": {"agree": 64, "disagree": 0, "too_close_to_tell": 6}, "on_each_pair's_order": {"agree": 2086, "disagree": 0, "too_close_to_tell": 329}, "mean_difference": 0.0557, "mean_absolute_difference_as_percent_of_the_mean_size": 1.3, "mean_absolute_difference_in_changes_between_members_as_percent_of_their_mean_size": 2.2}, "ωB97M-V against r²SCAN": {"on_each_member's_sign": {"agree": 64, "disagree": 0, "too_close_to_tell": 6}, "on_each_pair's_order": {"agree": 2086, "disagree": 0, "too_close_to_tell": 329}, "mean_difference": 0.131, "mean_absolute_difference_as_percent_of_the_mean_size": 2.7, "mean_absolute_difference_in_changes_between_members_as_percent_of_their_mean_size": 3.4}, "MP2 against r²SCAN": {"on_each_member's_sign": {"agree": 63, "disagree": 0, "too_close_to_tell": 7}, "on_each_pair's_order": {"agree": 2059, "disagree": 0, "too_close_to_tell": 356}, "mean_difference": -0.00714, "mean_absolute_difference_as_percent_of_the_mean_size": 2.7, "mean_absolute_difference_in_changes_between_members_as_percent_of_their_mean_size": 6.6}, "CCSD(T) against r²SCAN": {"on_each_member's_sign": {"agree": 63, "disagree": 0, "too_close_to_tell": 7}, "on_each_pair's_order": {"agree": 2070, "disagree": 0, "too_close_to_tell": 345}, "mean_difference": 0.159, "mean_absolute_difference_as_percent_of_the_mean_size": 3.2, "mean_absolute_difference_in_changes_between_members_as_percent_of_their_mean_size": 5.5}, "Hartree–Fock against r²SCAN": {"on_each_member's_sign": {"agree": 62, "disagree": 2, "too_close_to_tell": 6}, "on_each_pair's_order": {"agree": 2040, "disagree": 0, "too_close_to_tell": 375}, "mean_difference": 0.911, "mean_absolute_difference_as_percent_of_the_mean_size": 18.2, "mean_absolute_difference_in_changes_between_members_as_percent_of_their_mean_size": 12.3}}}, {"quantity": "the closest approach at 1000 eV, in Å", "methods_and_checks": [{"for": ["H", "He", "Li", "Be", "B", "C", "N", "O", "F", "Ne", "Na", "Mg", "Al", "Si", "P", "S", "Cl", "Ar", "K", "Ca", "Sc", "Ti", "V", "Cr", "Mn", "Fe", "Co", "Ni", "Cu", "Zn", "Ga", "Ge", "As", "Se", "Br", "Kr", "Rb", "Sr", "Y", "Zr", "Nb", "Mo", "Ru", "Rh", "Pd", "Ag", "Cd", "In", "Sn", "Sb", "Te", "I", "Xe", "Cs", "Ba", "La", "Lu", "Hf", "Ta", "W", "Re", "Os", "Ir", "Pt", "Au", "Hg", "Tl", "Pb", "Bi"], "about": "All-electron calculations in PySCF, spin-unrestricted, with scalar relativity (spin-free X2C), Gaussian nuclei, density fitting and no spin–orbit coupling. The basis is Dyall's uncontracted all-electron triple-zeta one, to which we added even-tempered diffuse functions, and d and f functions in its gaps. It has no counterpoise correction. Of the functionals, r²SCAN is the main one, and only ωB97M-V has a term for dispersion. At each distance r²SCAN searched the spins and the numbers of filled σ, π, δ and φ orbitals, in the like double-zeta basis, with real orbitals and the symmetry C2v. It moved one electron at a time, tried the neighbouring distances' configurations and orbitals, and tried opposite spins on the two atoms. The other methods ranked up to twelve of its configurations within 2 eV of its lowest, in that basis. Its own lowest few and each of theirs were then run in the triple-zeta basis, where each method gives its lowest. They all start from r²SCAN's orbitals, so they can miss a state that it puts higher or lacks, as where Hartree–Fock would part the two spins further, or slide into another of the same symmetry. No solution's stability was tested, so one may be a saddle point, and too high. For each free atom, up to eight within 2 eV were run in every method. A d-block atom was also run from every high-spin filling of its s and d orbitals, and of their hybrids. Under about 100 eV, Hartree–Fock then made a like search of its own for the pair, and gives the lower of its two results. MP2 and CCSD(T) weren't run on that search's states. The turning point of a head-on collision with that energy in the centre-of-mass frame, by interpolating each method's energies. MP2 and CCSD(T) freeze the inner shells of heavy pairs. Hartree–Fock has no correlation, so it's also tallied apart. Pairs of noble gases missed our check against 26 curves of 14 pairs, which were fitted to the scattering of fast beams between 1954 and 1974, and mostly come from one review (Leonas, Sov. Phys. Usp. 15, 266 (1973)). At the middles of those curves, from 0.4 to 78 eV, r²SCAN's closest approach is off by a mean 5.4% (the mark was 5%, the signed mean is +3.7% and the worst 13%), CCSD(T)'s by 5.4% and the ZBL formula's by 9.7%. In its changes between pairs, of a mean 0.61 Å, r²SCAN is off by 21% (the mark was a third), with the right sign in 219 of the 222 over 0.1 Å. Other pairs are unchecked."}, {"for": ["Tc"], "about": "All-electron calculations in PySCF, spin-unrestricted, with scalar relativity (spin-free X2C), Gaussian nuclei, density fitting and no spin–orbit coupling. The basis is Dyall's uncontracted all-electron triple-zeta one, to which we added even-tempered diffuse functions, and d and f functions in its gaps. It has no counterpoise correction. Of the functionals, r²SCAN is the main one, and only ωB97M-V has a term for dispersion. At each distance r²SCAN searched the spins and the numbers of filled σ, π, δ and φ orbitals, in the like double-zeta basis, with real orbitals and the symmetry C2v. It moved one electron at a time, tried the neighbouring distances' configurations and orbitals, and tried opposite spins on the two atoms. The other methods ranked up to twelve of its configurations within 2 eV of its lowest, in that basis. Its own lowest few and each of theirs were then run in the triple-zeta basis, where each method gives its lowest. They all start from r²SCAN's orbitals, so they can miss a state that it puts higher or lacks, as where Hartree–Fock would part the two spins further, or slide into another of the same symmetry. No solution's stability was tested, so one may be a saddle point, and too high. For each free atom, up to eight within 2 eV were run in every method. A d-block atom was also run from every high-spin filling of its s and d orbitals, and of their hybrids. Under about 100 eV, Hartree–Fock then made a like search of its own for the pair, and gives the lower of its two results. MP2 and CCSD(T) weren't run on that search's states. Since r²SCAN doesn't keep Tc's d⁵s², every method, with MP2 and CCSD(T), was also run under about 15 eV from the free atoms' Hartree–Fock orbitals, with Tc in that state and any spins opposed, and gives its lowest result. The turning point of a head-on collision with that energy in the centre-of-mass frame, by interpolating each method's energies. MP2 and CCSD(T) freeze the inner shells of heavy pairs. Hartree–Fock has no correlation, so it's also tallied apart. Pairs of noble gases missed our check against 26 curves of 14 pairs, which were fitted to the scattering of fast beams between 1954 and 1974, and mostly come from one review (Leonas, Sov. Phys. Usp. 15, 266 (1973)). At the middles of those curves, from 0.4 to 78 eV, r²SCAN's closest approach is off by a mean 5.4% (the mark was 5%, the signed mean is +3.7% and the worst 13%), CCSD(T)'s by 5.4% and the ZBL formula's by 9.7%. In its changes between pairs, of a mean 0.61 Å, r²SCAN is off by 21% (the mark was a third), with the right sign in 219 of the 222 over 0.1 Å. Other pairs are unchecked."}], "members": [{"member": "H", "r²SCAN": 0.167, "LDA": 0.167, "PBE0": 0.167, "ωB97M-V": 0.167, "Hartree–Fock": 0.167, "MP2": 0.167, "CCSD(T)": 0.167}, {"member": "He", "r²SCAN": 0.232, "LDA": 0.232, "PBE0": 0.232, "ωB97M-V": 0.232, "Hartree–Fock": 0.232, "MP2": 0.232, "CCSD(T)": 0.232}, {"member": "Li", "r²SCAN": 0.275, "LDA": 0.275, "PBE0": 0.275, "ωB97M-V": 0.275, "Hartree–Fock": 0.275, "MP2": 0.275, "CCSD(T)": 0.275}, {"member": "Be", "r²SCAN": 0.312, "LDA": 0.312, "PBE0": 0.312, "ωB97M-V": 0.312, "Hartree–Fock": 0.313, "MP2": 0.312, "CCSD(T)": 0.312}, {"member": "B", "r²SCAN": 0.346, "LDA": 0.345, "PBE0": 0.346, "ωB97M-V": 0.346, "Hartree–Fock": 0.346, "MP2": 0.346, "CCSD(T)": 0.346}, {"member": "C", "r²SCAN": 0.371, "LDA": 0.37, "PBE0": 0.371, "ωB97M-V": 0.371, "Hartree–Fock": 0.372, "MP2": 0.371, "CCSD(T)": 0.371}, {"member": "N", "r²SCAN": 0.388, "LDA": 0.388, "PBE0": 0.388, "ωB97M-V": 0.388, "Hartree–Fock": 0.389, "MP2": 0.388, "CCSD(T)": 0.388}, {"member": "O", "r²SCAN": 0.404, "LDA": 0.403, "PBE0": 0.404, "ωB97M-V": 0.404, "Hartree–Fock": 0.404, "MP2": 0.404, "CCSD(T)": 0.404}, {"member": "F", "r²SCAN": 0.419, "LDA": 0.418, "PBE0": 0.419, "ωB97M-V": 0.419, "Hartree–Fock": 0.42, "MP2": 0.419, "CCSD(T)": 0.419}, {"member": "Ne", "r²SCAN": 0.435, "LDA": 0.434, "PBE0": 0.435, "ωB97M-V": 0.435, "Hartree–Fock": 0.435, "MP2": 0.435, "CCSD(T)": 0.435}, {"member": "Na", "r²SCAN": 0.448, "LDA": 0.447, "PBE0": 0.448, "ωB97M-V": 0.448, "Hartree–Fock": 0.449, "MP2": 0.449, "CCSD(T)": 0.448}, {"member": "Mg", "r²SCAN": 0.462, "LDA": 0.461, "PBE0": 0.461, "ωB97M-V": 0.462, "Hartree–Fock": 0.462, "MP2": 0.462, "CCSD(T)": 0.462}, {"member": "Al", "r²SCAN": 0.474, "LDA": 0.473, "PBE0": 0.474, "ωB97M-V": 0.474, "Hartree–Fock": 0.475, "MP2": 0.474, "CCSD(T)": 0.474}, {"member": "Si", "r²SCAN": 0.487, "LDA": 0.486, "PBE0": 0.487, "ωB97M-V": 0.487, "Hartree–Fock": 0.488, "MP2": 0.487, "CCSD(T)": 0.487}, {"member": "P", "r²SCAN": 0.499, "LDA": 0.497, "PBE0": 0.499, "ωB97M-V": 0.499, "Hartree–Fock": 0.5, "MP2": 0.499, "CCSD(T)": 0.499}, {"member": "S", "r²SCAN": 0.508, "LDA": 0.507, "PBE0": 0.508, "ωB97M-V": 0.509, "Hartree–Fock": 0.51, "MP2": 0.509, "CCSD(T)": 0.509}, {"member": "Cl", "r²SCAN": 0.516, "LDA": 0.515, "PBE0": 0.516, "ωB97M-V": 0.517, "Hartree–Fock": 0.517, "MP2": 0.517, "CCSD(T)": 0.517}, {"member": "Ar", "r²SCAN": 0.523, "LDA": 0.522, "PBE0": 0.523, "ωB97M-V": 0.523, "Hartree–Fock": 0.524, "MP2": 0.523, "CCSD(T)": 0.524}, {"member": "K", "r²SCAN": 0.527, "LDA": 0.526, "PBE0": 0.527, "ωB97M-V": 0.527, "Hartree–Fock": 0.528, "MP2": 0.527, "CCSD(T)": 0.527}, {"member": "Ca", "r²SCAN": 0.53, "LDA": 0.529, "PBE0": 0.53, "ωB97M-V": 0.53, "Hartree–Fock": 0.531, "MP2": 0.531, "CCSD(T)": 0.531}, {"member": "Sc", "r²SCAN": 0.533, "LDA": 0.532, "PBE0": 0.533, "ωB97M-V": 0.533, "Hartree–Fock": 0.534, "MP2": 0.533, "CCSD(T)": 0.533}, {"member": "Ti", "r²SCAN": 0.535, "LDA": 0.534, "PBE0": 0.535, "ωB97M-V": 0.535, "Hartree–Fock": 0.536, "MP2": 0.535, "CCSD(T)": 0.535}, {"member": "V", "r²SCAN": 0.537, "LDA": 0.536, "PBE0": 0.537, "ωB97M-V": 0.537, "Hartree–Fock": 0.538, "MP2": 0.537, "CCSD(T)": 0.537}, {"member": "Cr", "r²SCAN": 0.541, "LDA": 0.54, "PBE0": 0.54, "ωB97M-V": 0.541, "Hartree–Fock": 0.541, "MP2": 0.54, "CCSD(T)": 0.541}, {"member": "Mn", "r²SCAN": 0.544, "LDA": 0.543, "PBE0": 0.544, "ωB97M-V": 0.544, "Hartree–Fock": 0.545, "MP2": 0.545, "CCSD(T)": 0.545}, {"member": "Fe", "r²SCAN": 0.549, "LDA": 0.548, "PBE0": 0.549, "ωB97M-V": 0.55, "Hartree–Fock": 0.55, "MP2": 0.55, "CCSD(T)": 0.55}, {"member": "Co", "r²SCAN": 0.555, "LDA": 0.554, "PBE0": 0.555, "ωB97M-V": 0.556, "Hartree–Fock": 0.556}, {"member": "Ni", "r²SCAN": 0.562, "LDA": 0.561, "PBE0": 0.562, "ωB97M-V": 0.562, "Hartree–Fock": 0.563}, {"member": "Cu", "r²SCAN": 0.568, "LDA": 0.567, "PBE0": 0.568, "ωB97M-V": 0.568, "Hartree–Fock": 0.569}, {"member": "Zn", "r²SCAN": 0.575, "LDA": 0.574, "PBE0": 0.575, "ωB97M-V": 0.575, "Hartree–Fock": 0.575}, {"member": "Ga", "r²SCAN": 0.581, "LDA": 0.58, "PBE0": 0.581, "ωB97M-V": 0.581, "Hartree–Fock": 0.582}, {"member": "Ge", "r²SCAN": 0.588, "LDA": 0.587, "PBE0": 0.588, "ωB97M-V": 0.588, "Hartree–Fock": 0.589}, {"member": "As", "r²SCAN": 0.595, "LDA": 0.594, "PBE0": 0.595, "ωB97M-V": 0.596, "Hartree–Fock": 0.596}, {"member": "Se", "r²SCAN": 0.602, "LDA": 0.601, "PBE0": 0.602, "ωB97M-V": 0.603, "Hartree–Fock": 0.603}, {"member": "Br", "r²SCAN": 0.609, "LDA": 0.607, "PBE0": 0.609, "ωB97M-V": 0.609, "Hartree–Fock": 0.61, "MP2": 0.608, "CCSD(T)": 0.608}, {"member": "Kr", "r²SCAN": 0.613, "LDA": 0.612, "PBE0": 0.613, "ωB97M-V": 0.613, "Hartree–Fock": 0.614, "MP2": 0.613, "CCSD(T)": 0.613}, {"member": "Rb", "r²SCAN": 0.615, "LDA": 0.614, "PBE0": 0.615, "ωB97M-V": 0.616, "Hartree–Fock": 0.616, "MP2": 0.616, "CCSD(T)": 0.616}, {"member": "Sr", "r²SCAN": 0.617, "LDA": 0.616, "PBE0": 0.617, "ωB97M-V": 0.617, "Hartree–Fock": 0.618, "MP2": 0.617, "CCSD(T)": 0.617}, {"member": "Y", "r²SCAN": 0.618, "LDA": 0.617, "PBE0": 0.618, "ωB97M-V": 0.618, "Hartree–Fock": 0.619, "MP2": 0.618, "CCSD(T)": 0.618}, {"member": "Zr", "r²SCAN": 0.619, "LDA": 0.617, "PBE0": 0.618, "ωB97M-V": 0.619, "Hartree–Fock": 0.62, "MP2": 0.619, "CCSD(T)": 0.619}, {"member": "Nb", "r²SCAN": 0.619, "LDA": 0.618, "PBE0": 0.619, "ωB97M-V": 0.62, "Hartree–Fock": 0.62, "MP2": 0.619, "CCSD(T)": 0.62}, {"member": "Mo", "r²SCAN": 0.621, "LDA": 0.62, "PBE0": 0.621, "ωB97M-V": 0.621, "Hartree–Fock": 0.622, "MP2": 0.621, "CCSD(T)": 0.621}, {"member": "Tc", "r²SCAN": 0.623, "LDA": 0.622, "PBE0": 0.623, "ωB97M-V": 0.623, "Hartree–Fock": 0.624, "MP2": 0.623, "CCSD(T)": 0.623}, {"member": "Ru", "r²SCAN": 0.626, "LDA": 0.624, "PBE0": 0.626, "ωB97M-V": 0.626, "Hartree–Fock": 0.626, "MP2": 0.625, "CCSD(T)": 0.626}, {"member": "Rh", "r²SCAN": 0.629, "LDA": 0.628, "PBE0": 0.629, "ωB97M-V": 0.629, "Hartree–Fock": 0.63, "MP2": 0.629, "CCSD(T)": 0.629}, {"member": "Pd", "r²SCAN": 0.633, "LDA": 0.632, "PBE0": 0.633, "ωB97M-V": 0.634, "Hartree–Fock": 0.634, "MP2": 0.633, "CCSD(T)": 0.633}, {"member": "Ag", "r²SCAN": 0.638, "LDA": 0.637, "PBE0": 0.638, "ωB97M-V": 0.639, "Hartree–Fock": 0.639}, {"member": "Cd", "r²SCAN": 0.645, "LDA": 0.643, "PBE0": 0.644, "ωB97M-V": 0.645, "Hartree–Fock": 0.645}, {"member": "In", "r²SCAN": 0.65, "LDA": 0.649, "PBE0": 0.65, "ωB97M-V": 0.65, "Hartree–Fock": 0.651}, {"member": "Sn", "r²SCAN": 0.655, "LDA": 0.654, "PBE0": 0.655, "ωB97M-V": 0.656, "Hartree–Fock": 0.657}, {"member": "Sb", "r²SCAN": 0.66, "LDA": 0.659, "PBE0": 0.66, "ωB97M-V": 0.661, "Hartree–Fock": 0.662}, {"member": "Te", "r²SCAN": 0.665, "LDA": 0.663, "PBE0": 0.665, "ωB97M-V": 0.665, "Hartree–Fock": 0.667}, {"member": "I", "r²SCAN": 0.669, "LDA": 0.667, "PBE0": 0.669, "ωB97M-V": 0.669, "Hartree–Fock": 0.671}, {"member": "Xe", "r²SCAN": 0.673, "LDA": 0.671, "PBE0": 0.673, "ωB97M-V": 0.673, "Hartree–Fock": 0.675}, {"member": "Cs", "r²SCAN": 0.675, "LDA": 0.673, "PBE0": 0.675, "ωB97M-V": 0.675, "Hartree–Fock": 0.677}, {"member": "Ba", "r²SCAN": 0.676, "LDA": 0.674, "PBE0": 0.676, "ωB97M-V": 0.676, "Hartree–Fock": 0.678}, {"member": "La", "r²SCAN": 0.675, "LDA": 0.673, "PBE0": 0.675, "ωB97M-V": 0.675, "Hartree–Fock": 0.678, "MP2": 0.677, "CCSD(T)": 0.677}, {"member": "Lu", "r²SCAN": 0.664, "LDA": 0.664, "PBE0": 0.665, "ωB97M-V": 0.665, "Hartree–Fock": 0.665, "MP2": 0.664, "CCSD(T)": 0.664}, {"member": "Hf", "r²SCAN": 0.666, "LDA": 0.665, "PBE0": 0.666, "ωB97M-V": 0.666, "Hartree–Fock": 0.666, "MP2": 0.665, "CCSD(T)": 0.665}, {"member": "Ta", "r²SCAN": 0.667, "LDA": 0.666, "PBE0": 0.667, "ωB97M-V": 0.667, "Hartree–Fock": 0.667}, {"member": "W", "r²SCAN": 0.668, "LDA": 0.667, "PBE0": 0.668, "ωB97M-V": 0.669, "Hartree–Fock": 0.669}, {"member": "Re", "r²SCAN": 0.67, "LDA": 0.669, "PBE0": 0.67, "ωB97M-V": 0.671, "Hartree–Fock": 0.671, "MP2": 0.67, "CCSD(T)": 0.671}, {"member": "Os", "r²SCAN": 0.673, "LDA": 0.672, "PBE0": 0.673, "ωB97M-V": 0.673, "Hartree–Fock": 0.674, "MP2": 0.673, "CCSD(T)": 0.673}, {"member": "Ir", "r²SCAN": 0.676, "LDA": 0.675, "PBE0": 0.676, "ωB97M-V": 0.676, "Hartree–Fock": 0.677, "MP2": 0.676, "CCSD(T)": 0.676}, {"member": "Pt", "r²SCAN": 0.68, "LDA": 0.679, "PBE0": 0.68, "ωB97M-V": 0.68, "Hartree–Fock": 0.68, "MP2": 0.68, "CCSD(T)": 0.68}, {"member": "Au", "r²SCAN": 0.684, "LDA": 0.683, "PBE0": 0.684, "ωB97M-V": 0.685, "Hartree–Fock": 0.685, "MP2": 0.685, "CCSD(T)": 0.685}, {"member": "Hg", "r²SCAN": 0.69, "LDA": 0.689, "PBE0": 0.69, "ωB97M-V": 0.69, "Hartree–Fock": 0.69, "MP2": 0.69, "CCSD(T)": 0.69}, {"member": "Tl", "r²SCAN": 0.695, "LDA": 0.694, "PBE0": 0.695, "ωB97M-V": 0.695, "Hartree–Fock": 0.696}, {"member": "Pb", "r²SCAN": 0.7, "LDA": 0.698, "PBE0": 0.7, "ωB97M-V": 0.7, "Hartree–Fock": 0.701, "MP2": 0.7}, {"member": "Bi", "r²SCAN": 0.705, "LDA": 0.703, "PBE0": 0.704, "ωB97M-V": 0.705, "Hartree–Fock": 0.706}], "agreement": {"margin": 0.005, "all methods but Hartree–Fock": {"on_each_member's_sign": {"agree": 70, "disagree": 0}, "on_each_pair's_order": {"agree": 2313, "disagree": 0, "too_close_to_tell": 102}}, "all methods": {"on_each_member's_sign": {"agree": 70, "disagree": 0}, "on_each_pair's_order": {"agree": 2311, "disagree": 0, "too_close_to_tell": 104}}, "LDA against r²SCAN": {"on_each_member's_sign": {"agree": 70, "disagree": 0}, "on_each_pair's_order": {"agree": 2318, "disagree": 0, "too_close_to_tell": 97}, "mean_difference": -0.0011, "mean_absolute_difference_as_percent_of_the_mean_size": 0.2, "mean_absolute_difference_in_changes_between_members_as_percent_of_their_mean_size": 0.4}, "PBE0 against r²SCAN": {"on_each_member's_sign": {"agree": 70, "disagree": 0}, "on_each_pair's_order": {"agree": 2319, "disagree": 0, "too_close_to_tell": 96}, "mean_difference": -5.71e-05, "mean_absolute_difference_as_percent_of_the_mean_size": 0.0, "mean_absolute_difference_in_changes_between_members_as_percent_of_their_mean_size": 0.1}, "ωB97M-V against r²SCAN": {"on_each_member's_sign": {"agree": 70, "disagree": 0}, "on_each_pair's_order": {"agree": 2317, "disagree": 0, "too_close_to_tell": 98}, "mean_difference": 0.000229, "mean_absolute_difference_as_percent_of_the_mean_size": 0.0, "mean_absolute_difference_in_changes_between_members_as_percent_of_their_mean_size": 0.3}, "MP2 against r²SCAN": {"on_each_member's_sign": {"agree": 48, "disagree": 0}, "on_each_pair's_order": {"agree": 1079, "disagree": 0, "too_close_to_tell": 49}, "mean_difference": 0.000125, "mean_absolute_difference_as_percent_of_the_mean_size": 0.1, "mean_absolute_difference_in_changes_between_members_as_percent_of_their_mean_size": 0.4}, "CCSD(T) against r²SCAN": {"on_each_member's_sign": {"agree": 47, "disagree": 0}, "on_each_pair's_order": {"agree": 1032, "disagree": 0, "too_close_to_tell": 49}, "mean_difference": 0.000213, "mean_absolute_difference_as_percent_of_the_mean_size": 0.1, "mean_absolute_difference_in_changes_between_members_as_percent_of_their_mean_size": 0.3}, "Hartree–Fock against r²SCAN": {"on_each_member's_sign": {"agree": 70, "disagree": 0}, "on_each_pair's_order": {"agree": 2317, "disagree": 0, "too_close_to_tell": 98}, "mean_difference": 0.000929, "mean_absolute_difference_as_percent_of_the_mean_size": 0.2, "mean_absolute_difference_in_changes_between_members_as_percent_of_their_mean_size": 0.5}}}]}